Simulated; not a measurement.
{"formula": "InAlSb2", "space_group": "I-42d", "property": "Seebeck coefficient against doping and temperature", "of": {"carriers": "holes"}, "method": {"name": "Boltzmann equation at a constant relaxation time, on r²SCAN's bands with spin–orbit coupling and without rVV10", "program": "The DFT code and BoltzTraP2 26.3.1", "known_error": "In our tests on 18 doped crystals with gaps under 1 eV in r²SCAN, it missed 76 measured coefficients by 24 μV/K in the median, and nine in ten by under 100."}, "notes": ["BoltzTraP2 interpolated the bands from 238 k-points that symmetry leaves distinct, and misses further points near the edges by about 4 meV.", "Each mass is that of one parabolic band with as many holes and the same conductivity or Seebeck coefficient. Those are of the holes alone, and count the undoped crystal's own among them.", "The values without an axis are for grains of all orientations side by side.", "While one sign of carrier conducts, the coefficient depends on how the relaxation time changes with energy, and not on its length. The second set of values has scattering in proportion to the density of states, which in doped crystals missed measurements by more, nearly always falling short, and sometimes had the wrong sign.", "Doping only moves the Fermi level in the static crystal's bands, which is crude at 10²¹ per cm³. Phonon drag and polarons are left out, and whether the crystal can be so doped or so heated isn't calculated.", "The remaining notes are on the crystal's structure and ground state.", "Without spin–orbit coupling, a narrow gap in r²SCAN+rVV10 of a compound of Sb, Te, Hg or Tl can be too wide as well as too narrow.", "With spin–orbit coupling a gap in r²SCAN+rVV10 is usually too narrow, so it needn't be nearer the real one than the gap without."], "caution": "Some of these results are doubtful; see the notes after them.", "structure": {"cell": {"a": 6.335, "c": 12.634}, "sites": [["In", "4a", 0, 0, 0], ["Al", "4b", 0, 0, 0.5], ["Sb", "8d", 0.271, 0.25, 0.125]], "relaxed_in": "r²SCAN+rVV10", "starting_structure": "a calculated one from the Alexandria database"}, "values": {"net_doping_per_cm3": [1e+18, 1e+19, 1e+20, 1e+21], "seebeck_coefficient_microvolt_per_K": {"300 K": [418, 227, 81, 26], "600 K": [518, 322, 149, 54], "900 K": [528, 384, 201, 82]}, "seebeck_coefficient_with_scattering_by_density_of_states_microvolt_per_K": {"300 K": [355, 172, 43, 3], "600 K": [451, 258, 91, 10], "900 K": [397, 311, 132, 21]}, "seebeck_coefficient_by_axis_microvolt_per_K": {"a": {"300 K": [418, 228, 81, 26], "600 K": [517, 322, 148, 53], "900 K": [524, 383, 200, 81]}, "c": {"300 K": [418, 227, 81, 28], "600 K": [518, 322, 149, 57], "900 K": [535, 385, 203, 85]}}, "conductivity_over_relaxation_time_1e18_per_ohm_m_s": {"300 K": [0.078, 0.77, 7.0, 50], "600 K": [0.071, 0.71, 6.6, 49], "900 K": [0.069, 0.65, 6.2, 48]}, "conductivity_over_relaxation_time_by_axis_1e18_per_ohm_m_s": {"a": {"300 K": [0.077, 0.77, 6.9, 49], "600 K": [0.071, 0.71, 6.6, 48], "900 K": [0.069, 0.65, 6.2, 47]}, "c": {"300 K": [0.078, 0.77, 7.0, 52], "600 K": [0.072, 0.71, 6.7, 51], "900 K": [0.07, 0.66, 6.3, 50]}}, "undoped_seebeck_coefficient_microvolt_per_K": {"600 K": -415, "900 K": -282}, "undoped_seebeck_coefficient_with_scattering_by_density_of_states_microvolt_per_K": {"600 K": -674, "900 K": -384}, "undoped_seebeck_coefficient_by_axis_microvolt_per_K": {"a": {"600 K": -436, "900 K": -305}, "c": {"600 K": -371, "900 K": -232}}, "undoped_conductivity_over_relaxation_time_1e18_per_ohm_m_s": {"600 K": 0.00063, "900 K": 0.027}, "undoped_conductivity_over_relaxation_time_by_axis_1e18_per_ohm_m_s": {"a": {"600 K": 0.00065, "900 K": 0.028}, "c": {"600 K": 0.0006, "900 K": 0.025}}, "undoped_carriers_of_each_sign_per_cm3": {"600 K": 2600000000000000.0, "900 K": 1.3e+17}, "fermi_level_below_the_valence_band_top_eV": {"300 K": [-0.06, 0.01, 0.13, 0.46], "600 K": [-0.17, -0.05, 0.11, 0.45], "900 K": [-0.32, -0.14, 0.07, 0.43]}, "conductivity_mass_in_electron_masses": {"300 K": [0.36, 0.37, 0.4, 0.56], "600 K": [0.39, 0.4, 0.43, 0.57], "900 K": [0.43, 0.43, 0.45, 0.58]}, "seebeck_mass_in_electron_masses": {"300 K": [0.56, 0.56, 0.61, 0.88], "600 K": [0.6, 0.61, 0.65, 0.92], "900 K": [0.66, 0.66, 0.7, 0.95]}, "highest_power_factor_over_relaxation_time_1e10_W_per_m_K2_s": {"300 K": 4.9, "600 K": 15, "900 K": 32}, "doping_at_that_power_factor_per_cm3": {"300 K": 4e+19, "600 K": 2e+20, "900 K": 1e+21}, "seebeck_coefficient_at_that_power_factor_microvolt_per_K": {"300 K": 125, "600 K": 108, "900 K": 82}, "with_a_coefficient_of_at_least_100_microvolt_per_K": {"highest_power_factor_over_relaxation_time_1e10_W_per_m_K2_s": {"900 K": 31}, "doping_at_that_power_factor_per_cm3": {"900 K": 6e+20}, "seebeck_coefficient_at_that_power_factor_microvolt_per_K": {"900 K": 101}}, "gap_of_these_bands_eV": 0.9}, "ground_state": {"method": "r²SCAN+rVV10", "program": "dft", "energy_above_hull_meV_per_atom": 0, "magnetic_order": "none"}, "notes_on_the_results": {"notes": ["The undoped crystal's own electrons and holes change the coefficient by 10 μV/K or more up to 10¹⁸ per cm³ at 900 K, and the second set's often at heavier doping and lower temperature too. Those values hang on the gap, and on giving electrons and holes the same relaxation time. r²SCAN usually makes a gap too narrow. HSE06 gives these bands a gap of 1.15 eV.", "The bands have a gap of 0.90 eV, against a gap of 1.11 eV without spin–orbit coupling.", "Within 0.3 eV of their top, the valence bands have maxima at Γ (one valley, shared by 2 bands).", "The undoped values hang on the gap, and the coefficient above all on the assumption that electrons and holes have the same relaxation time. At 600 K they hold only for a perfect crystal, since a real one's defects can outnumber so few carriers. At 300 K the gap is too wide for the sums to give them.", "The highest power factor is sought among the dopings of 10¹⁷ to 10²¹ per cm³ that give the coefficient the carriers' own sign, and leave the Fermi level within 0.5 eV of the gap. At 900 K it is still rising at one of those limits. At 900 K its coefficient is under 100 μV/K in size, so the carriers' own conduction of heat would leave a poor thermoelectric."]}, "run_times": {"this_property": ["r²SCAN single point, 2 runs (8 atoms): 6 s (36 k-points) and 11 s (147 k-points) on 4 vCPUs (AMD EPYC).", "r²SCAN single point with band energies, 2 runs (8 atoms, 36 k-points): 6 s (bands at 7 k-points) and 11 s (bands at 39 k-points) on 4 vCPUs (AMD EPYC).", "r²SCAN+SOC single point with band energies, 4 runs (8 atoms, 36 k-points): from 14 s (bands at 20 k-points) to 33 s (bands at 95 k-points) on 16 vCPUs (AMD EPYC), summing to 97 s.", "BoltzTraP2, band interpolation and Boltzmann transport (8 atoms, 18 bands, 238 irreducible k-points): 11 s on 4 vCPUs (AMD EPYC).", "BoltzTraP2, band interpolation and search for valleys (8 atoms, 18 bands, 238 irreducible k-points): 8 s on 4 vCPUs (AMD EPYC).", "Together these used 29 vCPU-minutes."]}}